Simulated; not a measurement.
{"series": "Exchange of NEt2 in Si(NEt2)Z3 with H2O, in the gas", "what_changes": "the ligand Z, which stays", "about": "These values are gathered from the members' own records, and the series may have further members that aren't given here. A pair of members is compared in the methods that have both. The methods disagree on it if two put it in opposite orders, each by more than any stated margin, and it's otherwise too close to tell if one is within that margin. Signs are counted likewise. A percentage is null where the mean size is within the margin. Agreement between methods doesn't show that they're right.", "quantities": [{"quantity": "the reaction's enthalpy at 298 K, in kJ/mol", "methods_and_checks": ["Single points, in Gaussian bases, on PBE0-D3(BJ) structures, with shared vibrational and spin–orbit terms. CCSD(T) is in a triple-zeta basis, with MP2's correction to quadruple zeta. A member may never have been made. The check that follows covers only the members that are marked as within it. On 30 measured exchange enthalpies (nearly all the mean, per ligand, of replacing all of a centre's halides, methyls or hydrides with HF or water), ωB97M-V is off by a mean of 5 kJ/mol (11%), and passes the marks that were set beforehand."], "members": [{"member": "SiH3(NEt2) (Z = H)", "ωB97M-V": -41.3, "PBE0-D3(BJ)": -37.8, "r²SCAN-D4": -44.7, "ωB97M(2)": -41.2, "CCSD(T)": -40.8}, {"member": "SiMe3(NEt2) (Z = Me)", "ωB97M-V": -48.2, "PBE0-D3(BJ)": -46.3, "r²SCAN-D4": -54.1, "ωB97M(2)": -48.7, "CCSD(T)": -47.0}, {"member": "Si(NEt2)4 (Z = NEt2, diethylamido)", "ωB97M-V": -39.6, "PBE0-D3(BJ)": -45.7, "r²SCAN-D4": -50.5, "ωB97M(2)": -42.6}], "agreement": {"margin": 4.0, "all methods": {"on_each_member's_sign": {"agree": 3, "disagree": 0}, "on_each_pair's_order": {"agree": 1, "disagree": 0, "too_close_to_tell": 2}}, "PBE0-D3(BJ) against ωB97M-V": {"on_each_member's_sign": {"agree": 3, "disagree": 0}, "on_each_pair's_order": {"agree": 1, "disagree": 0, "too_close_to_tell": 2}, "mean_difference": -0.233, "mean_absolute_difference_as_percent_of_the_mean_size": 8.9, "mean_absolute_difference_in_changes_between_members_as_percent_of_their_mean_size": 111.6}, "r²SCAN-D4 against ωB97M-V": {"on_each_member's_sign": {"agree": 3, "disagree": 0}, "on_each_pair's_order": {"agree": 1, "disagree": 0, "too_close_to_tell": 2}, "mean_difference": -6.73, "mean_absolute_difference_as_percent_of_the_mean_size": 15.6, "mean_absolute_difference_in_changes_between_members_as_percent_of_their_mean_size": 87.2}, "ωB97M(2) against ωB97M-V": {"on_each_member's_sign": {"agree": 3, "disagree": 0}, "on_each_pair's_order": {"agree": 2, "disagree": 0, "too_close_to_tell": 1}, "mean_difference": -1.13, "mean_absolute_difference_as_percent_of_the_mean_size": 2.8, "mean_absolute_difference_in_changes_between_members_as_percent_of_their_mean_size": 36.0}, "CCSD(T) against ωB97M-V": {"on_each_member's_sign": {"agree": 2, "disagree": 0}, "on_each_pair's_order": {"agree": 1, "disagree": 0}, "mean_difference": 0.85, "mean_absolute_difference_as_percent_of_the_mean_size": 1.9, "mean_absolute_difference_in_changes_between_members_as_percent_of_their_mean_size": 10.1}}}, {"quantity": "the saddle point's enthalpy over the separate reactants at 298 K, in kJ/mol", "methods_and_checks": ["Single points, in Gaussian bases, on PBE0-D3(BJ) structures, with shared vibrational and spin–orbit terms. CCSD(T) is in a triple-zeta basis, with MP2's correction to quadruple zeta. A member may never have been made. The check that follows covers only the members that are marked as within it. A check on 9 measured activation energies (of β-hydride elimination from alkyls of B, Al and Ga, and of the decay of SiH4, Si2H6 and GeH4) missed its marks, as only 5 gave a saddle in PBE0. With ωB97M-V added for such saddles, 9 of the same cases give one, and ωB97M-V is off by a mean of 10 kJ/mol (6.3%), and most on Si2H6, whose saddle lies under its products. Its changes between like molecules are 83% off, and too few are clear for a verdict. Any complex of the two reactants isn't calculated here. Where a Lewis acid meets a base such as NH3 or H2O, the barrier from their complex can be higher by 100 kJ/mol or more."], "members": [{"member": "SiH3(NEt2) (Z = H)", "ωB97M-V": 62.5, "PBE0-D3(BJ)": 55.4, "r²SCAN-D4": 49.9, "ωB97M(2)": 65.8, "CCSD(T)": 67.9}, {"member": "SiMe3(NEt2) (Z = Me)", "ωB97M-V": 82.9, "PBE0-D3(BJ)": 80.4, "r²SCAN-D4": 74.0, "ωB97M(2)": 85.0, "CCSD(T)": 86.9}, {"member": "Si(NEt2)4 (Z = NEt2, diethylamido)", "ωB97M-V": 115.2, "PBE0-D3(BJ)": 111.2, "r²SCAN-D4": 105.2, "ωB97M(2)": 115.5}], "agreement": {"margin": 4.0, "all methods": {"on_each_member's_sign": {"agree": 3, "disagree": 0}, "on_each_pair's_order": {"agree": 3, "disagree": 0}}, "PBE0-D3(BJ) against ωB97M-V": {"on_each_member's_sign": {"agree": 3, "disagree": 0}, "on_each_pair's_order": {"agree": 3, "disagree": 0}, "mean_difference": -4.53, "mean_absolute_difference_as_percent_of_the_mean_size": 5.2, "mean_absolute_difference_in_changes_between_members_as_percent_of_their_mean_size": 8.7}, "r²SCAN-D4 against ωB97M-V": {"on_each_member's_sign": {"agree": 3, "disagree": 0}, "on_each_pair's_order": {"agree": 3, "disagree": 0}, "mean_difference": -10.5, "mean_absolute_difference_as_percent_of_the_mean_size": 12.1, "mean_absolute_difference_in_changes_between_members_as_percent_of_their_mean_size": 7.0}, "ωB97M(2) against ωB97M-V": {"on_each_member's_sign": {"agree": 3, "disagree": 0}, "on_each_pair's_order": {"agree": 3, "disagree": 0}, "mean_difference": 1.9, "mean_absolute_difference_as_percent_of_the_mean_size": 2.2, "mean_absolute_difference_in_changes_between_members_as_percent_of_their_mean_size": 5.7}, "CCSD(T) against ωB97M-V": {"on_each_member's_sign": {"agree": 2, "disagree": 0}, "on_each_pair's_order": {"agree": 1, "disagree": 0}, "mean_difference": 4.7, "mean_absolute_difference_as_percent_of_the_mean_size": 6.5, "mean_absolute_difference_in_changes_between_members_as_percent_of_their_mean_size": 6.9}}}]}